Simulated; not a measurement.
{"formula": "Zr2Cr4Fe3C3", "space_group": "C2/c", "property": "magnetic ground state among collinear orders", "method": {"name": "r²SCAN", "program": "dft", "known_error": "On metals of V to Ni other than oxides and halides in our tests, it told rightly whether a magnet has a net moment or is an antiferromagnet in 82 of 96, made strong magnets' net moments 14% too large on average, and gave moments to 13 of 22 that have no magnetic order. Its competing phases and elements may have used any of our builds. Put on one zero, their energies agreed within 0.13 meV per atom in nine of ten, but about one magnetic run in fifty ended in another state."}, "notes": ["The moments are spins alone, and a site's is that within a sphere whose radius is about 0.4 of its atom's shortest bond.", "A label such as Cr1 counts that element's sites, in the structure's order.", "The polarisation is averaged over about 0.1 eV.", "Moments that are too large can reverse the polarisation's sign, as they do in iron.", "r²SCAN puts the magnetic metals Cr, Fe and Co too low in energy beside many of their compounds, so one that has been made can seem unstable, most of all where that element is among its competing phases.", "In our tests r²SCAN made most magnetic metals' net moments too large, a few by over half. A weak moment can be several times too large, and even a large one may not be real."], "caution": "Some of these results are doubtful; see the notes after them.", "structure": {"cell": {"a": 8.824, "b": 5.098, "c": 13.064, "beta": 103.31}, "sites": [["Zr", "8f", 0.0404, 0.0814, 0.8797], ["Cr", "8f", 0.1092, 0.4068, 0.0781], ["Cr", "8f", 0.2287, 0.42, 0.4218], ["Fe", "4e", 0, 0.4215, 0.25], ["Fe", "8f", 0.2478, 0.1622, 0.2507], ["C", "4c", 0.25, 0.25, 0], ["C", "8f", 0.0869, 0.2606, 0.5]], "relaxed_in": "r²SCAN", "starting_structure": "a calculated one from the Open Quantum Materials Database"}, "values": {"magnetic_order": "ferromagnetic", "kind_of_order_is_decided_in_this_method": true, "net_moment_μB_per_formula_unit": 10.33, "magnetisation_T": 0.84, "site_moments_μB": {"Zr": -0.17, "Cr1": 0.78, "Cr2": 0.76, "Fe1": 2.85, "Fe2": 2.82, "C1": -0.1, "C2": -0.08}, "spin_polarisation_at_fermi_level_percent": 26, "list_of_orders": [{"order": "parallel spins", "energy_meV_per_magnetic_atom": 0}, {"order": "spins opposed in none of the Fe1–Fe2 pairs at 2.55 Å, none of the Cr1–Fe2 pairs at 2.62 Å and half of the Cr2–Cr2 pairs at 2.64 Å", "energy_meV_per_magnetic_atom": 11.3}, {"order": "spins opposed in none of the Fe1–Fe2 pairs at 2.55 Å, none of the Cr1–Fe2 pairs at 2.62 Å and all of the Cr2–Cr2 pairs at 2.64 Å", "energy_meV_per_magnetic_atom": 23}, {"order": "spins opposed in all of the Fe1–Fe2 pairs at 2.55 Å, all of the Cr1–Fe2 pairs at 2.62 Å and all of the Cr2–Cr2 pairs at 2.64 Å", "energy_meV_per_magnetic_atom": 81}]}, "ground_state": {"method": "r²SCAN", "program": "dft", "energy_above_hull_meV_per_atom": 141}, "notes_on_the_results": {"notes": ["By their coarse meshes of k-points, the list's energies can be several meV off.", "This is the lowest state found from 39 collinear starts. The list's distances and energies, per Cr or Fe atom, are from rougher runs with fewer k-points, on the structure relaxed from parallel spins. With the two compared states relaxed and with the full k-points, the best other state lies 11.0 meV per Cr or Fe atom higher. The list leaves out further states, from +24 up."]}}